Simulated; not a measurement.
{"film": "amorphous Ga–Zn oxide (Ga:Zn = 1:5)", "defect": "none", "method": "Plane-wave PAW DFT in VASP 6.6.1, with the potentials In_d, Ga_d_GW, Zn, O and H, at 450 eV, in a periodic amorphous cell of about 72 metal atoms, made self-consistent at the one k-point (¼, ¼, ¼). Each run begins with a rough one in PBEsol, which in a charged cell gives a BRMIX warning, as it starts from neutral atoms. Every run is a single point at a structure that r²SCAN relaxed in our DFT code, in a cell that a learned potential had quenched. r²SCAN and LAK are meta-GGAs, and HSE06 is a screened hybrid. A shift is a core electron's binding energy, as XPS sees it, less its element's mean in the perfect cell. An initial-state shift has no hole, and is that of the depth of r²SCAN's 1s level, for the metals too. A shift with the hole comes from the cost in total energy of taking an electron from one atom's O 1s, In 3d, Ga 2p or Zn 2p shell and out of the cell, while the valence electrons relax, without spin, and the atoms and the other core electrons are held. That cost less the 1s level's depth is set against its mean over eight O, or two atoms of that metal, drawn at random from the perfect cell, and the difference is added to the initial-state shift. So a cell's drawn atoms of one element have the same mean shift in every method, and the methods' agreement on the metals is partly by construction. The crystals were relaxed in r²SCAN in VASP, and then run likewise. In, Ga and Zn count as bonded to O within 2.65, 2.35 and 2.5 Å, and to H within 2.45, 2.2 and 2.25, and H to O within 1.3.", "film's_making": "The film is modelled by 7 cubic, periodic and stoichiometric cells of 150 atoms, with no surface and no hydrogen of their own. A learned potential cooled each from a melt, at 30 K/ps from 1,900 to 700 K, at no pressure. Most compositions were cooled more slowly, but those like this one then tend to crystallise. 1 more of this film's cells was dropped for beginning to crystallise. r²SCAN relaxed the cells to zero pressure, though a cube keeps a shear stress of about 1 GPa, and aged them: it put a vacancy (neutral, and +2) or a proton at each O, or a hydride beside each metal atom, relaxed, undid that and relaxed again, and kept any form that was over 0.04 eV lower with no O–O or metal–metal bond. A wider search can still find lower ones. A sputtered or ALD film isn't made so, and its structure may differ.", "known_errors": "An initial-state shift can have the wrong sign beside a defect: in our first 450 or so defects, r²SCAN's hole added 0.4 to 1.0 eV at a hydroxyl, and took 0.3 to 1.0 eV from a metal with trapped electrons, 0.2 ± 0.1 from a hydride's metal and 0.1 ± 0.2 from an O beside a vacancy. Beside a charged defect that was alone, with no free carriers, the shifts would be roughly 0.2 eV higher for each positive charge and lower for each negative one, which can be 100% of them, and that isn't added. The few drawn atoms leave the zero of the shifts with a hole unsure by about 0.04 eV, or 8% of a shift of 0.5 eV. In five defects' cells, a cutoff of 600 eV or four k-points moved r²SCAN's shifts by at most 0.01 eV, or 2% of their mean size. Between gases, such shifts were within about 5% of those of PySCF with all electrons, though each metal had only two or three gases. No larger cell was tried, and no second code has repeated a film.", "lab_check": "Against hydroxyls' measured O 1s shifts in eight crystalline hydroxides and oxyhydroxides, r²SCAN's were 14% (0.16 eV) off on average, mostly too small, which passes our bar of 25%. LAK's and HSE06's were 12% off. In amorphous InGaZnO₄, ZnGa₂O₄ and ZnAl₂O₄, seven separations of O 1s from a metal's line, less the same in that metal's own oxide, were 92% (0.23 eV) off in r²SCAN, which misses that bar, though the sources themselves scatter by 0.1 to 0.3 eV. The shifts of metal–metal bonds in GaSe and InSe had the right sign and were 33% too small, but are too few for a test. No shift at a vacancy or a hydride was checked.", "series": "XPS shifts: perfect cells of amorphous Ga–Zn oxide (Ga:Zn = 1:5)", "cell": {"name": "cell 1", "atoms": "Ga12 Zn60 O78", "side_Å": 12.43, "film's_density_g/cm³": 5.27}, "atoms": [{"line": "Ga 2p of atom 1", "neighbours": "O at 1.83, 1.84, 1.87 and 1.93 Å; nearest metal Zn at 2.87 Å", "initial-state_shift_in_r²SCAN_eV": 0.12, "shift_with_the_hole_eV": {"r²SCAN": 0.09, "LAK": 0.1, "HSE06": 0.11}}, {"line": "Ga 2p of atom 11", "neighbours": "O at 1.80, 1.83, 1.85 and 1.86 Å; nearest metal Zn at 2.76 Å", "initial-state_shift_in_r²SCAN_eV": -0.32, "shift_with_the_hole_eV": {"r²SCAN": -0.29, "LAK": -0.3, "HSE06": -0.31}}, {"line": "Zn 2p of atom 16", "neighbours": "O at 1.83, 1.92 and 2.06 Å; nearest metal Zn at 2.81 Å", "initial-state_shift_in_r²SCAN_eV": 1.02, "shift_with_the_hole_eV": {"r²SCAN": 0.88, "LAK": 0.91, "HSE06": 0.89}}, {"line": "Zn 2p of atom 55", "neighbours": "O at 1.92, 1.96, 1.97 and 1.99 Å; nearest metal Zn at 2.90 Å", "initial-state_shift_in_r²SCAN_eV": -0.24, "shift_with_the_hole_eV": {"r²SCAN": -0.09, "LAK": -0.13, "HSE06": -0.11}}, {"line": "O 1s of atom 75", "neighbours_(and_how_many_O_each_metal_has)": "Ga at 1.78 Å (4 O), Ga at 1.83 Å (4 O), Zn at 2.00 Å (4 O)", "initial-state_shift_in_r²SCAN_eV": 0.18, "shift_with_the_hole_eV": {"r²SCAN": 0.46, "LAK": 0.49, "HSE06": 0.49}}, {"line": "O 1s of atom 86", "neighbours_(and_how_many_O_each_metal_has)": "Ga at 1.80 Å (4 O), Ga at 1.82 Å (4 O), Zn at 1.96 Å (4 O)", "initial-state_shift_in_r²SCAN_eV": 0.2, "shift_with_the_hole_eV": {"r²SCAN": 0.49, "LAK": 0.51, "HSE06": 0.52}}, {"line": "O 1s of atom 92", "neighbours_(and_how_many_O_each_metal_has)": "Zn at 1.92 Å (4 O), Zn at 1.97 Å (4 O), Ga at 1.99 Å (5 O), Zn at 2.08 Å (4 O)", "initial-state_shift_in_r²SCAN_eV": -0.09, "shift_with_the_hole_eV": {"r²SCAN": -0.16, "LAK": -0.19, "HSE06": -0.18}}, {"line": "O 1s of atom 114", "neighbours_(and_how_many_O_each_metal_has)": "Ga at 1.87 Å (4 O), Zn at 2.00 Å (4 O), Zn at 2.06 Å (3 O), Zn at 2.08 Å (4 O)", "initial-state_shift_in_r²SCAN_eV": 0.35, "shift_with_the_hole_eV": {"r²SCAN": 0.28, "LAK": 0.28, "HSE06": 0.28}}, {"line": "O 1s of atom 121", "neighbours_(and_how_many_O_each_metal_has)": "Ga at 1.91 Å (4 O), Zn at 1.97 Å (4 O), Zn at 2.03 Å (4 O), Zn at 2.03 Å (4 O)", "initial-state_shift_in_r²SCAN_eV": 0.39, "shift_with_the_hole_eV": {"r²SCAN": 0.3, "LAK": 0.31, "HSE06": 0.3}}, {"line": "O 1s of atom 123", "neighbours_(and_how_many_O_each_metal_has)": "Ga at 1.92 Å (5 O), Zn at 1.95 Å (4 O), Zn at 2.02 Å (4 O), Zn at 2.15 Å (5 O)", "initial-state_shift_in_r²SCAN_eV": 0.26, "shift_with_the_hole_eV": {"r²SCAN": 0.13, "LAK": 0.12, "HSE06": 0.13}}, {"line": "O 1s of atom 126", "neighbours_(and_how_many_O_each_metal_has)": "Ga at 1.88 Å (4 O), Zn at 2.01 Å (4 O), Zn at 2.06 Å (4 O), Zn at 2.17 Å (4 O)", "initial-state_shift_in_r²SCAN_eV": 0.13, "shift_with_the_hole_eV": {"r²SCAN": -0.01, "LAK": -0.02, "HSE06": -0.01}}, {"line": "O 1s of atom 130", "neighbours_(and_how_many_O_each_metal_has)": "Zn at 1.91 Å (4 O), Zn at 1.95 Å (4 O), Zn at 2.00 Å (4 O), Ga at 2.08 Å (5 O)", "initial-state_shift_in_r²SCAN_eV": -0.22, "shift_with_the_hole_eV": {"r²SCAN": -0.27, "LAK": -0.29, "HSE06": -0.31}}], "initial-state_shifts_of_all_its_atoms_in_r²SCAN_eV": {"Ga": {"atoms": 12, "standard_deviation": 0.29, "least": -0.53, "most": 0.54, "mean_by_neighbours,_where_three_or_more_have_them": {"the 11 with 4 O": 0.01}}, "Zn": {"atoms": 60, "standard_deviation": 0.31, "least": -0.6, "most": 1.02, "mean_by_neighbours,_where_three_or_more_have_them": {"the 3 with 3 O": 0.65, "the 54 with 4 O": -0.04, "the 3 with 5 O": 0.01}}, "O": {"atoms": 78, "standard_deviation": 0.35, "least": -0.86, "most": 1.13, "mean_by_neighbours,_where_three_or_more_have_them": {"the 5 with Ga2Zn": 0.08, "the 13 with GaZn2": -0.33, "the 22 with GaZn3": 0.18, "the 6 with Zn3": -0.48, "the 29 with Zn4": 0.04}}}, "mean_binding_energy_of_O_1s_less_a_metal_line's,_less_the_same_in_its_crystalline_oxide_eV": {"Ga 2p, against β-Ga₂O₃": {"r²SCAN": -0.06, "LAK": -0.02, "HSE06": -0.06}, "Zn 2p, against ZnO": {"r²SCAN": -0.13, "LAK": -0.11, "HSE06": -0.12}}, "mean_seconds_for_one_hole_on_16_vCPUs,_with_the_last_two_starting_from_r²SCAN's_orbitals": {"the start in PBEsol": 369, "r²SCAN": 387, "LAK": 443, "HSE06": 2458}, "run_times": ["r²SCAN ground state, with core levels and field gradients, in VASP (150 atoms): 291 s on 16 vCPUs (Intel Xeon).", "single points with a core hole in r²SCAN, then LAK, then HSE06, in VASP, 12 runs (150 atoms): 2,668 to 9,653 s each on 16 vCPUs (AMD EPYC, Intel Xeon).", "LAK ground state, with core levels and field gradients, in VASP (150 atoms): 472 s on 16 vCPUs (AMD EPYC).", "HSE06 ground state, with core levels and field gradients, in VASP (150 atoms): 2,585 s on 16 vCPUs (AMD EPYC)."]}